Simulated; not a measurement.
{"formula": "CsGeCl3", "space_group": "R3m", "property": "the gap, split-off energies, and Rashba and valley splittings of an insulator", "method": {"name": "a study of the band edges with spin–orbit coupling, starting from the crystal as relaxed in r²SCAN+rVV10", "program": "dft", "settings": {"functional": "r2SCAN"}, "run_in": "r²SCAN with spin–orbit coupling", "as_run": ["The DFT code calculated the crystal again in r²SCAN with spin–orbit coupling, self-consistently and with no atom moved."], "in_general": "The DFT code finds the band edges self-consistently with spin–orbit coupling, on the ground state's structure. A Rashba or other linear coefficient is half the slope at which the spins' branches part, from where time reversal joins them. In r²SCAN, split-off energies lie typically 5% under the measurements in Carrier and Wei (arXiv:cond-mat/0403409). One giant Rashba splitting matches Sakano's photoemission (arXiv:1205.3005). The gaps are too narrow. The DFT code gives the levels and spins. Our own scripts take their differences and slopes, and take the crystal field out of a split-off energy by Hopfield's model."}, "notes": ["The DFT code calculated the crystal again in r²SCAN with spin–orbit coupling, self-consistently and with no atom moved."], "values": {"band_gap_with_spin–orbit_coupling_in_r²SCAN_in_eV": 1.93, "split-off_energy_of_the_valence_edge_in_r²SCAN_in_eV": null, "spin_splitting_at_the_valence_edge_in_r²SCAN_in_meV": 6, "linear_coefficient_of_the_valence_edge's_spin_splitting_in_r²SCAN_in_eV_Å": 0.24, "share_of_Rashba's_pattern_in_the_valence_edge's_spins_in_r²SCAN_in_%": 100, "share_of_the_valence_edge's_spins_on_one_axis_in_r²SCAN_in_%": 50, "overall_share_of_the_valence_edge's_spins_on_one_axis_in_r²SCAN_in_%": 50, "split-off_energy_of_the_conduction_edge_in_r²SCAN_in_eV": 0.159, "spin_splitting_at_the_conduction_edge_in_r²SCAN_in_meV": 51, "linear_coefficient_of_the_conduction_edge's_spin_splitting_in_r²SCAN_in_eV_Å": 0.75, "share_of_Rashba's_pattern_in_the_conduction_edge's_spins_in_r²SCAN_in_%": 100, "share_of_the_conduction_edge's_spins_on_one_axis_in_r²SCAN_in_%": 50, "overall_share_of_the_conduction_edge's_spins_on_one_axis_in_r²SCAN_in_%": 50, "valley_splitting_of_the_valence_edge_in_r²SCAN_in_meV": 0}, "structure": {"cell": {"a": 7.573, "c": 9.294}, "sites": [["Cs", "3a", 0, 0, 0], ["Ge", "3a", 0, 0, 0.4859], ["Cl", "9b", 0.1534, 0.8466, 0.3485]], "relaxed_in": "r²SCAN+rVV10", "starting_structure": "a calculated one from the Materials Project"}, "notes_on_the_results": {"notes": ["Band gap with the coupling: 1.93 eV, indirect, from a point near k = (0, 0.99, 0.5) to a point near k = (0.01, 0.96, 0.51), against 2.02 eV without it. At the valence edge's k-point the direct gap is only 4.5 meV wider. Here k is in the reciprocal axes of the conventional cell.", "Without the coupling, the conduction edge at the zone-boundary point k = (0, 0, 1.5) has three levels within 117 meV. With it, the second pair of levels there lies 139 meV higher than the first, and the third 221 meV higher. That fits one threefold level which the crystal field has split, with a split-off energy of 159 meV, though the levels' orbitals weren't examined.", "Without the coupling, the valence edge isn't a threefold level that lies clear of the other bands, so it gets no split-off energy.", "Spins at the valence edge: the band's two branches lie 5.7 meV apart. The edge lies 0.012 Å⁻¹ from the zone-boundary point k = (0, 0, 1.5), where time reversal makes them meet, and under 1 meV higher than the band there. Near that point they part by 2αk, with a linear coefficient α of 0.24 eV Å across [0 0 1] and next to nothing along it. The spins circle round the point at right angles to k, in Rashba's pattern. Their component along any one axis makes up at most 50% of their squared length, with each direction of k weighted by its splitting squared. Rashba's pattern makes up 100% of the spins' squared length, with the same weights.", "Spins at the conduction edge: the band's two branches lie 51 meV apart. The edge lies 0.037 Å⁻¹ from the zone-boundary point k = (0, 0, 1.5), where time reversal makes them meet, and 12 meV lower than the band there. Near that point they part by 2αk, with a linear coefficient α of 0.75 eV Å across [0 0 1] and next to nothing along it. The spins circle round the point at right angles to k, in Rashba's pattern. Their component along any one axis makes up at most 50% of their squared length, with each direction of k weighted by its splitting squared. Rashba's pattern makes up 100% of the spins' squared length, with the same weights."]}, "run_times": {"this_calculation": ["r²SCAN single point, 2 runs (5 atoms): 6 s (54 k-points) and 9 s (256 k-points) on 4 vCPUs (AMD EPYC).", "r²SCAN single point with band energies, 2 runs (5 atoms, 54 k-points): 7 s (bands at 17 k-points) and 9 s (bands at 69 k-points) on 4 vCPUs (AMD EPYC).", "r²SCAN+SOC single point with band energies (5 atoms, 54 k-points, with a search for the band edges over many further k-points): 11 s on 16 vCPUs (AMD EPYC).", "Together these used 5.0 vCPU-minutes."]}}